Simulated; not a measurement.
{"formula": "SrCaAg", "space_group": "I4mm", "property": "plasma frequency and Fermi velocity", "method": {"name": "r²SCAN", "program": "The DFT code and BoltzTraP2 26.3.1", "known_error": "In our tests on 28 metals, its plasma frequencies missed the measured ones by 13% in the median and were mostly too high, most of all in the magnets Fe and FeSn, at 1.7 and 2.6 times the measured."}, "notes": ["BoltzTraP2 interpolated the bands from 180 irreducible k-points. The sums over the Fermi surface are at 300 K, without spin–orbit coupling. The plasma frequency is Drude's, unscreened. All electrons are taken to have one mean free path λ, which isn't calculated. Correlations that make electrons heavier are left out.", "These are the figures of the magnetic order that is given, and can change much with that order."], "values": {"plasma_frequency_eV": 4.06, "rms_fermi_velocity_1e5_m_per_s": 5.76, "resistivity_times_mean_free_path_1e-16_ohm_m2": 19.2, "lowest_plasma_frequency_eV": 3.72, "highest_plasma_frequency_eV": 4.23, "resistivity_times_mean_free_path_along_best_axis_1e-16_ohm_m2": 17.1, "resistivity_times_mean_free_path_along_worst_axis_1e-16_ohm_m2": 25.6, "spin_polarisation_of_current_percent": -1}, "structure": {"cell": {"a": 3.844, "c": 13.854}, "sites": [["Sr", "2a", 0, 0, 0], ["Ca", "2a", 0, 0, 0.2662], ["Ag", "2a", 0, 0, 0.6446]], "relaxed_in": "r²SCAN", "starting_structure": "a calculated one from the Alexandria database"}, "ground_state": {"method": "r²SCAN", "program": "dft", "energy_above_hull_meV_per_atom": null, "magnetic_order": "ferrimagnetic"}, "notes_on_the_results": {"notes": ["The plasma frequency is 4.23 eV in the ab plane and 3.72 along c, with a root mean square of 4.06.", "The resistivity times λ is 17.1 × 10⁻¹⁶ Ω m² in the ab plane and 25.6 along c, with a harmonic mean of 19.2.", "The mean plasma frequency is 2.86 eV for the majority spin and 2.88 eV for the minority spin, which add in squares. In these sums the two spins have 0.34 and 0.30 states per eV and atom, with root-mean-square velocities of 5.58 and 5.96 × 10⁵ m/s. With one relaxation time, the current's spin polarisation is 1%, in favour of the minority spin.", "The remaining notes are on the crystal's structure and ground state.", "The spin density's absolute value adds up to 0.53 μB per formula unit, and the moments within atomic spheres, without their signs, to 0.06. Before it's relaxed, this state lies 2.7 meV per atom below the one without spin, and 2.5 on a finer k-mesh. DFT often gives a metal weak moments that the real one lacks, so this one's may not be real.", "The energy above the hull has no value, since the competing phases weren't searched for spins that no one atom holds, which could lower them too. Another structure of this formula, one built by analogy with a form of SrAgHg, in space group Pnma, lies 39 meV per atom below the crystal's state without spin."]}, "run_times": {"this_property": ["r²SCAN single point with band energies, 3 runs (3 atoms, 2,304 k-points, spin-polarised): from 2.5 min (bands at 320 k-points) to 4.1 min (bands at 87 k-points) on 4 vCPUs (Intel Xeon), summing to 9.1 min.", "BoltzTraP2, band interpolation and Boltzmann transport, 2 runs (3 atoms, 6 bands): 17 s (180 irreducible k-points) and 21 s (87 irreducible k-points) on 4 vCPUs (AMD EPYC).", "Together these used 39 vCPU-minutes."]}}